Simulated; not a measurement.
{"material": "amorphous Sn₄₇Zn₃₉In₈Ge₆ oxide", "nominal_atomic_percent": {"Ge": 2.33, "In": 3.11, "O": 61.09, "Sn": 18.29, "Zn": 15.18}, "how_its_cells_were_made": "The learned potential PET-MAD-S 1.6 cooled 6 melts of about 99 atoms (starting temperature 3100 to 3600 K) at 69 to 80 K/ps, with its pressure corrected to DFT's, to 45% of their starting temperature, and then to 300 K in a few ps. VASP, in r²SCAN+rVV10 without spin, then relaxed each glass's atoms and volume at 0 K. Springs kept the hot anions from pairing. So fast a quench leaves more disorder than a real glass has, and the composition may really crystallise or unmix.", "cell": "Number 6 of 6. One cell's values scatter about the glass's.", "atoms_in_the_cell": {"Ge": 3, "In": 2, "O": 60, "Sn": 18, "Zn": 15}, "structure": {"method": "A learned potential's quench, last relaxed in r²SCAN+rVV10 by our DFT code.", "cubic_cell_side_angstrom": 10.542, "positions_angstrom": {"Ge": [[6.91, 1.98, 3.24], [9.7, 7.49, 3.5], [0.6, 7.85, 5.84]], "In": [[9.01, 6.69, 8.66], [0.56, 4.64, 10.38]], "O": [[4.54, 3.35, 3.31], [7.35, 0.51, 7.44], [0.52, 6.28, 9.03], [6.44, 9.06, 5.13], [8.23, 7.68, 10.47], [5.35, 3.96, 0.66], [0.01, 4.35, 1.76], [4.62, 6.67, 0.7], [8.87, 8.82, 2.68], [5.79, 1.39, 1.92], [1.11, 10.15, 3.98], [8.11, 2.86, 1.67], [7.93, 6.02, 6.91], [5.55, 4.72, 5.58], [2.82, 4.49, 6.08], [2.35, 8.56, 1.54], [2.93, 0.61, 0.56], [9.43, 8.34, 5.21], [2.58, 1.09, 8.46], [7.57, 5.47, 1.58], [3.95, 10.3, 3.23], [3.79, 9.38, 5.76], [0.66, 9.44, 6.72], [2.17, 5.99, 0.53], [1.79, 3.85, 8.44], [9.01, 4.64, 9.53], [2.27, 1.82, 5.68], [6.54, 5.69, 9.5], [10.3, 3.59, 4.19], [7.91, 0.56, 2.92], [0.03, 6.29, 6.52], [0.28, 8.87, 9.75], [5.75, 9.42, 10.49], [7.51, 3.4, 4.08], [4.58, 4.1, 8.41], [5.48, 7.07, 6.98], [2.28, 7.33, 6.44], [7.22, 3.45, 7.44], [4.97, 1.63, 9.94], [8.37, 8.61, 7.78], [0.9, 7.4, 4.11], [3.27, 6.41, 8.63], [2.32, 5.04, 3.26], [2.8, 9.02, 8.94], [4.87, 1.87, 6.88], [8.28, 10.33, 0.24], [0.09, 0.14, 1.55], [10.03, 0.88, 8.1], [10.51, 2.53, 10.11], [10.07, 3.56, 6.87], [5.89, 1.38, 4.61], [9.45, 0.89, 5.25], [8.86, 6.01, 4.01], [7.72, 2.29, 9.72], [2.47, 1.92, 2.66], [6.18, 8.4, 2.38], [3.93, 6.95, 3.74], [10.52, 7.16, 1.83], [2.78, 3.5, 0.3], [5.18, 9.64, 8.02]], "Sn": [[3.16, 2.78, 7.32], [3.95, 5.13, 10.14], [2.05, 6.81, 2.41], [8.91, 4.34, 2.87], [9.73, 8.9, 0.81], [4.1, 10.45, 9.56], [9.12, 10.23, 6.76], [6.1, 5.22, 7.5], [3.97, 4.96, 4.41], [9.2, 2.76, 8.42], [7.31, 4.06, 0.11], [4.15, 2.44, 1.32], [2.07, 10.42, 2.27], [6.51, 7.04, 0.77], [6.74, 10.15, 1.55], [4.84, 8.71, 4.03], [1.73, 5.6, 7.46], [3.89, 8.13, 7.43]], "Zn": [[7.12, 9.69, 8.96], [1.78, 1.97, 10.01], [9.28, 1.49, 0.72], [2.12, 10.4, 5.58], [0.24, 2.29, 5.54], [9.73, 10.51, 3.57], [6.37, 2.91, 5.75], [3.87, 1.64, 4.24], [7.33, 7.74, 6.18], [1.85, 7.66, 10.03], [1.28, 3.43, 2.94], [1.05, 10.23, 8.58], [5.74, 0.06, 6.28], [6.14, 2.06, 8.45], [9.29, 4.97, 5.79]]}}, "density": {"method": "The volume that VASP's r²SCAN+rVV10 gave after the learned potential's quench.", "known_error": "It was 4% from the measured density (root mean square) in 45 oxide glasses and dense films.", "g_per_cm3": 6.41}, "thermal_conductivity": {"method": "Calculated by the harmonic theory of Allen and Feldman, in r²SCAN+rVV10 without spin, by our plane-wave PAW DFT code. That relaxed the cell's atoms again at its volume, to 0.003 eV/Å, and found its force constants by perturbation theory, at 500 eV and Γ. They were interpolated to 4×4×4 wavevectors, with the long-ranged forces of the Born charges. A mode's diffusivity sums its couplings to the others by the heat flux, and we gave that sum's delta function a Gaussian's standard deviation of 1.1 meV, which is four spacings of the lower half of the modes. The modes have Bose–Einstein statistics, and the structure is frozen at every temperature. Anharmonicity, the long free paths of sound waves, any electrons' heat and a film's interfaces are left out.", "known_error": "It usually reads low, and it failed its check on films. For about 55 bulk oxide glasses at room temperature, it gave a median 0.8 of the measured value, and 0.65 to 1.1 for eight in ten. About a quarter of those were measured as diffusivities, which we multiplied by our own heat capacities. For 19 oxide and nitride films the median was 0.8 too, but that range was 0.5 to 1.6, and it predicted the changes between one laboratory's films no better than assuming none. In–Zn and In–Ga–Zn oxides read 0.45 to 0.75, and no oxide of Hf or Zr could be checked. Other temperatures are nearly unchecked, and the cold values can be much lower still, as Si₃N₄'s was at 100 K.", "at_300_k_w_per_m_k": 0.9, "along_x_y_and_z_at_300_k_w_per_m_k": [0.86, 0.97, 0.869], "by_temperature_w_per_m_k": {"100 K": 0.482, "150 K": 0.648, "200 K": 0.763, "250 K": 0.844, "300 K": 0.9, "400 K": 0.968, "500 K": 1.01, "600 K": 1.03}}, "dielectric_response": {"method": "Perturbation theory in r²SCAN+rVV10 by our DFT code, on a shifted 2×2×2 mesh, with the ions' part from the harmonic modes at Γ. One soft mode can dominate that part in a cell.", "known_error": "These weren't themselves checked against measurements. In 356 oxide cells both constants were a median 2% above those of a method in VASP, whose static constant erred by about 25% against measured oxides. That one was 1.6 to 1.8 times too high for five of nine films with much La or Zr, and only 0.4 to 0.6 of the four highest measured constants, those of Nb₂O₅, SrTa₂O₆, LaLuO₃ and a bismuth borate.", "electronic_dielectric_constant": 4.35, "static_dielectric_constant": 16.2, "mean_born_charges_e": {"Ge": 3.71, "In": 3.51, "O": -2.09, "Sn": 4.08, "Zn": 2.25}}, "run_times": ["r²SCAN+rVV10 relaxation, perturbation theory with a field and Allen–Feldman sums in our DFT code (98 atoms): 634 s on 16 vCPUs (AMD EPYC)."]}